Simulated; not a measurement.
{"formula": "C10H32CuN2O14P4", "space_group": "P-1", "property": "refractive index and optical absorption", "method": {"name": "r²SCAN+rVV10 by independent particles, moved to HSE06's gap, without excitons, local fields, phonons or spin–orbit coupling", "program": "dft", "known_error": "We have no test on magnets, and in our tests on 54 other crystals with direct gaps over 1.2 eV, it missed the refractive index measured below the gap by 3% on average."}, "notes": ["The onsets share the error of HSE06's gap. In our tests on nine magnetic oxides of copper, HSE06's gap was always wider than the measured one, by 1.4 eV on average.", "The remaining notes are on the crystal's structure and ground state.", "r²SCAN binds monovalent Cu in oxides too weakly against divalent Cu and the metal, by about 0.1 eV for each Cu atom in our test against measurement. So it makes Cu₂O unstable against CuO and Cu, though the real one is stable.", "Without a U, the gap in r²SCAN+rVV10 of a compound with moments on an open d shell can be several times too narrow.", "r²SCAN+rVV10 can choose the wrong magnetic order, or give one to a crystal that really has none."], "caution": "Some of these results are doubtful; see the notes after them.", "values": {"refractive_index_at_long_wavelengths": 1.55, "electronic_permittivity": 2.4, "refractive_index_at_589_nm": 1.56, "refractive_index_at_589_nm_by_polarisation": {"at 56° from a": 1.55, "at 36° from a": 1.55, "at 33° from c": 1.58}, "birefringence_at_long_wavelengths": 0.034, "birefringence_at_589_nm": 0.036, "abbe_number": 83, "onset_of_direct_absorption_at_1_per_μm_eV": 5.36, "onset_above_band_gap_eV": 0.6, "onset_of_direct_absorption_at_10_per_μm_eV": 6.38, "direct_absorption_at_589_nm_per_μm": 0, "efficiency_of_an_ideal_solar_cell_0.5_μm_thick_by_direct_absorption_percent": 0.0}, "structure": {"cell": {"a": 5.522, "b": 9.95, "c": 10.487, "alpha": 67.74, "beta": 85.84, "gamma": 87.91}, "sites": [["N", "2i", 0.4609, 0.1561, 0.1745], ["H", "2i", 0.0094, 0.3607, 0.4876], ["H", "2i", 0.0088, 0.3554, 0.2607], ["H", "2i", 0.1847, 0.9205, 0.4772], ["H", "2i", 0.2306, 0.5172, 0.9501], ["H", "2i", 0.2314, 0.4898, 0.3974], ["H", "2i", 0.2659, 0.4215, 0.6505], ["H", "2i", 0.2621, 0.1654, 0.4574], ["H", "2i", 0.2821, 0.2364, 0.6748], ["H", "2i", 0.293, 0.4232, 0.1811], ["H", "2i", 0.3287, 0.8344, 0.2142], ["H", "2i", 0.4246, 0.7664, 0.8966], ["H", "2i", 0.4561, 0.8755, 0.733], ["H", "2i", 0.4628, 0.0655, 0.1478], ["H", "2i", 0.5032, 0.285, 0.3812], ["H", "2i", 0.4496, 0.1441, 0.8909], ["H", "2i", 0.523, 0.3537, 0.5824], ["Cu", "1a", 0, 0, 0], ["C", "2i", 0.1998, 0.3251, 0.2518], ["C", "2i", 0.2073, 0.2111, 0.1862], ["C", "2i", 0.206, 0.3763, 0.4672], ["C", "2i", 0.3048, 0.2786, 0.393], ["C", "2i", 0.3256, 0.3457, 0.6014], ["P", "2i", 0.0104, 0.0529, 0.2853], ["P", "2i", 0.1001, 0.2953, 0.0107], ["O", "2i", 0.0928, 0.9981, 0.8182], ["O", "2i", 0.151, 0.1884, 0.9399], ["O", "2i", 0.1589, 0.6573, 0.9752], ["O", "2i", 0.1824, 0.9032, 0.6284], ["O", "2i", 0.1868, 0.9327, 0.376], ["O", "2i", 0.2754, 0.4255, 0.9329], ["O", "2i", 0.3907, 0.8965, 0.1231]], "relaxed_in": "r²SCAN+rVV10", "starting_structure": "a measured one from the Crystallography Open Database"}, "ground_state": {"method": "r²SCAN+rVV10", "program": "dft", "energy_above_hull_meV_per_atom": 82, "magnetic_order": "ferromagnetic", "kind_of_order_is_decided_in_this_method": false}, "notes_on_the_results": {"notes": ["Every transition is moved up by 2.71 eV, which makes the least direct gap 4.88 eV, as in HSE06. The band gap in HSE06 is 4.76 eV, and without a phonon or the flip of a spin nothing is absorbed between the two.", "The transition across r²SCAN+rVV10's least direct gap, at Γ, is forbidden or nearly so: its Kane energy 2|p|²/m is under 0.01 eV. No transition at that point up to 3.0 eV higher has a mean Kane energy of 1 eV.", "Direct absorption that is under 1 per μm, but can still matter in a thick piece, begins at the least direct gap of 4.88 eV.", "Some polarisation reaches 1 per μm at 5.33 eV, but from 5.41 to 5.88 eV none does, and only at 9.32 eV do they all. The first polarisation lies at 33° from b and the last at 34° from a, 70° apart. In between, the strongest absorption falls back to 0.00 per μm, at 5.56 eV.", "Up to 12 eV, the mean ε₂, smoothed by 0.1 eV, has a peak of 0.40 at 6.3 eV.", "The shift exceeds the gap that it corrects, so the strength of the absorption near the edge is uncertain. Where that absorption is strong, the index is uncertain too, even at long wavelengths. In a magnet one shift for all transitions is crude, and those within an ion's own shell, which colour many such crystals, are missing.", "A weaker band lies below the main absorption, and the onset at 1 per μm may be either's.", "The remaining notes are on the crystal's structure and ground state.", "The magnetic order is undecided, since the lowest states are too close to rank with confidence."]}, "run_times": {"this_property": ["HSE06 single point with band energies (63 atoms, 16 k-points, bands at 5 k-points, spin-polarised): 2.1 min on 32 vCPUs (Intel Xeon).", "r²SCAN+rVV10 single point with independent-particle optics (63 atoms, 96 k-points, 48-point k-mesh for the optics, 242 bands, k·p interpolation between the k-points, spin-polarised): 4.1 min on 16 vCPUs (Intel Xeon).", "r²SCAN+rVV10 single point with independent-particle optics (63 atoms, 96 k-points, 1 k-point for the optics, 79 empty bands, spin-polarised): 2.8 min on 16 vCPUs (AMD EPYC).", "Together these used 2.9 vCPU-hours."]}}